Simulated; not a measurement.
{"series": "The size of Rh on a site of Ni in metals", "what_changes": "the host", "about": "These values are gathered from the members' own records, and the series may have further members that aren't given here. A pair of members is compared in the methods that have both. The methods disagree on it if two put it in opposite orders, each by more than any stated margin, and it's otherwise too close to tell if one is within that margin. Signs are counted likewise. A percentage is null where the mean size is within the margin. Agreement between methods doesn't show that they're right.", "quantities": [{"quantity": "the relaxation volume, in Å³", "methods_and_checks": ["Plane-wave PAW DFT, from supercells' stresses, with each method on its own lattice. On about 4×4×4 k-points the main method (PBEsol, or RPBE in Fe, Co and Ni) missed 63 measured volumes of solutes and vacancies in elemental metals by just over 25% of their mean size on average, with every clear sign right, which narrowly fails a mark that was set beforehand. It was worst in iron and for both vacancies that were checked, whose contractions came out about twice the measured ones. No compound was checked. The series' departures from straight lines depend on the k-mesh, and are unsure."], "members": [{"member": "B2 NiAl", "PBEsol": 3.6, "r²SCAN": 3.7, "RPBE": 3.5}, {"member": "fluorite-type NiSi2", "PBEsol": 4.7, "r²SCAN": 5.1, "RPBE": 4.7}, {"member": "orthorhombic NiSi", "PBEsol": 4.9, "r²SCAN": 5.0, "RPBE": 4.7}], "agreement": {"margin": 0.7, "all methods": {"on_each_member's_sign": {"agree": 3, "disagree": 0}, "on_each_pair's_order": {"agree": 2, "disagree": 0, "too_close_to_tell": 1}}, "r²SCAN against PBEsol": {"on_each_member's_sign": {"agree": 3, "disagree": 0}, "on_each_pair's_order": {"agree": 2, "disagree": 0, "too_close_to_tell": 1}, "mean_difference": 0.2, "mean_absolute_difference_as_percent_of_the_mean_size": 4.5, "mean_absolute_difference_in_changes_between_members_as_percent_of_their_mean_size": 23.1}, "RPBE against PBEsol": {"on_each_member's_sign": {"agree": 3, "disagree": 0}, "on_each_pair's_order": {"agree": 2, "disagree": 0, "too_close_to_tell": 1}, "mean_difference": -0.1, "mean_absolute_difference_as_percent_of_the_mean_size": 2.3, "mean_absolute_difference_in_changes_between_members_as_percent_of_their_mean_size": 15.4}}}]}